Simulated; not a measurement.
{"formula": "Rb2Si2S5", "space_group": "C2/c", "property": "spin–orbit splittings at the band edges", "method": {"name": "r²SCAN with spin–orbit coupling", "program": "dft", "known_error": "In our tests on 11 semiconductors with no atom heavier than tellurium, r²SCAN's split-off energies were typically 5% under the measured ones (in Carrier and Wei, arXiv:cond-mat/0403409), while its gaps are usually too narrow, and its spin splittings have had only one test against measurement (Sakano et al., arXiv:1205.3005)."}, "notes": ["The bands, and so the gap, were made self-consistent with spin–orbit coupling, with no atom moved.", "The crystal has an inversion, which with time reversal keeps every level twofold, so no band's spins are split.", "Coordinates of k are in the reciprocal axes of the conventional cell.", "The remaining notes are on the crystal's structure and ground state.", "The gap in r²SCAN+rVV10 is typically 20 to 30% too narrow, by our tests."], "values": {"r²SCAN_gap_without_the_coupling_eV": 3.74, "r²SCAN_gap_with_the_coupling_eV": 3.74, "valence_top_at": "near k = (0.13, 0, −0.44)", "conduction_bottom_at": "Γ", "valence_spin_splitting_meV": 0, "valence_spin_splitting_coefficient_α_eV_Å": 0, "conduction_spin_splitting_meV": 0, "conduction_spin_splitting_coefficient_α_eV_Å": 0}, "structure": {"cell": {"a": 15.058, "b": 15.126, "c": 9.01, "beta": 106.72}, "sites": [["Rb", "8f", 0.1345, 0.071, 0.1381], ["Rb", "8f", 0.1547, 0.3635, 0.3743], ["Si", "8f", 0.0646, 0.2054, 0.6181], ["Si", "8f", 0.1057, 0.3718, 0.9005], ["S", "4e", 0, 0.5464, 0.25], ["S", "4e", 0, 0.8797, 0.25], ["S", "8f", 0.0423, 0.2856, 0.0324], ["S", "8f", 0.117, 0.1298, 0.4764], ["S", "8f", 0.1699, 0.2876, 0.7649], ["S", "8f", 0.2046, 0.4454, 0.0505]], "relaxed_in": "r²SCAN+rVV10", "starting_structure": "a calculated one from the Materials Cloud three-dimensional crystals database, as copied in the data set Massive Atomic Diversity"}, "ground_state": {"method": "r²SCAN+rVV10", "program": "dft", "energy_above_hull_meV_per_atom": 0, "magnetic_order": "none"}, "notes_on_the_results": {"notes": ["Without the coupling, neither edge is a threefold level that lies clear of the other bands, so no split-off energy is given."]}, "run_times": {"this_property": ["r²SCAN single point (36 atoms, 12 k-points): 23 s on 4 vCPUs (AMD EPYC).", "r²SCAN single point (36 atoms, 48 k-points): 18 s on 16 vCPUs (AMD EPYC).", "r²SCAN single point with band energies, 2 runs (36 atoms, 12 k-points): 12 s (bands at 6 k-points) and 38 s (bands at 48 k-points) on 16 vCPUs (AMD EPYC).", "r²SCAN+SOC single point with band energies (36 atoms, 12 k-points, with a search for the band edges over many further k-points): 68 s on 16 vCPUs (AMD EPYC).", "Together these used 38 vCPU-minutes."]}}